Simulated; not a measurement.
{"formula": "NaSeBr4", "space_group": "P-1", "property": "relaxed structure and formation energy", "method": {"name": "r²SCAN+rVV10", "program": "dft", "known_error": "On layered crystals in our tests, it missed measured formation enthalpies by 0.08 eV per atom and volumes by 1.9% on average. Its competing phases and elements may have used any of our builds. Put on one zero, their energies agreed within 0.13 meV per atom in nine of ten, but about one magnetic run in fifty ended in another state."}, "notes": ["A learned potential took the relaxation's first steps, and DFT finished it. No distortion of lower symmetry was looked for, except any that an order of spins or orbitals brings, so the crystal may be unstable against one.", "The hull is built from a list of measured and predicted phases of these elements, in the same method. Most of those were relaxed by a learned potential and then loosely by DFT, which in a few left the potential's cell as it was.", "A label such as Br1 counts that element's sites, in the structure's order.", "The formation energy is relative to bcc Na, trigonal Se and solid Br₂.", "Our list of phases has no other structure of this formula, so none was compared.", "Its gap is called direct or indirect in the zone of the magnetic cell, which is twice as large as the crystal's primitive cell and folds its bands.", "r²SCAN+rVV10 can choose the wrong magnetic order, or give one to a crystal that really has none."], "caution": "Some of these results are doubtful; see the notes after them.", "structure": {"cell": {"a": 4.25, "b": 6.315, "c": 6.958, "alpha": 101.34, "beta": 91.28, "gamma": 101.2}, "sites": [["Na", "1a", 0, 0, 0], ["Se", "1f", 0.5, 0, 0.5], ["Br", "2i", 0.1716, 0.2568, 0.3959], ["Br", "2i", 0.4238, 0.7521, 0.1523]], "relaxed_in": "r²SCAN+rVV10", "before_relaxation": {"source": "a calculated one from the Alexandria database", "space_group": "P-1", "cell": {"a": 4.374, "b": 6.835, "c": 7.177, "alpha": 101.71, "beta": 91.54, "gamma": 99.05}, "sites": [["Na", "1a", 0, 0, 0], ["Se", "1f", 0.5, 0, 0.5], ["Br", "2i", 0.1618, 0.2372, 0.4006], ["Br", "2i", 0.4425, 0.7756, 0.1576]]}}, "values": {"formation_energy_eV_per_atom": -0.638, "energy_above_hull_meV_per_atom": 58, "cohesive_energy_eV_per_atom": 2.27, "band_gap_eV": 0.15, "gap_is_direct": false, "least_direct_gap_eV": 0.42, "density_g_per_cm3": 3.9, "volume_Å3_per_atom": 29.88, "magnetic_order": "antiferromagnetic", "kind_of_order_is_decided_in_this_method": true, "net_moment_μB_per_formula_unit": 0.0, "dimensions_of_bonding": 2, "is_polar": false, "nearest_neighbours_Å": {"Se–Br": 2.53, "Na–Br": 2.91}, "neighbours": {"Na": "6 Br (4 at 2.91 and 2 at 2.98 Å) [NaBr₆ octahedron, angles 78 to 102°]", "Se": "4 Br (2 at 2.53 and 2 at 2.59 Å) [SeBr₄ square]", "Br1": "1 Se at 2.53 Å and 1 Na at 2.91 Å", "Br2": "1 Se at 2.59 Å and 2 Na at 2.91 and 2.98 Å"}, "lowest_mixture_of_other_formulas": [{"formula": "SeBr4", "space_group": "C2/c", "share_of_atoms": 0.625, "formation_energy_eV_per_atom": -0.154, "structure_is_by_analogy": true}, {"formula": "NaBr", "space_group": "Fm-3m", "share_of_atoms": 0.333, "formation_energy_eV_per_atom": -1.8, "structure_is_from": "the Materials Project"}, {"formula": "Se", "share_of_atoms": 0.042}], "energy_above_that_mixture_meV_per_atom": 58}, "notes_on_the_results": {"notes": ["Through its 6 Br, Na shares edges with 2 Na and 2 Se, and corners with 2 Se. Through its 4 Br, Se shares edges with 2 Na, and corners with 2 Na.", "The strongest bonds, judged by their lengths, form layers, and the shortest contact between those is Br–Br at 3.64 Å.", "In r²SCAN+rVV10, a gap as narrow as this crystal's is often half the real one, or less."]}, "run_times": {"relaxation_and_ground_state": ["The learned potential PET-MAD, first guess at the structure, which DFT may not use (6 atoms): 17 s on 4 vCPUs (Intel Xeon).", "r²SCAN+rVV10 single point, 5 runs (6 atoms): from 9 s (112 k-points, light settings) to 15 s (60 k-points, spin-polarised) on 4 vCPUs (Intel Xeon), summing to 54 s.", "r²SCAN+rVV10 single point, 14 runs (spin-polarised, light settings): from 4 s (6 atoms, 112 k-points) to 9 s (12 atoms, 48 k-points) on 16 vCPUs (Intel Xeon), summing to 96 s.", "r²SCAN+rVV10 relaxation, 3 runs: from 16 s (6 atoms, 240 k-points, 8 steps) to 37 s (12 atoms, 252 k-points, spin-polarised, 5 steps) on 16 vCPUs (Intel Xeon), summing to 83 s.", "r²SCAN+rVV10 single point with band energies, 3 runs (12 atoms, 252 k-points, spin-polarised): from 27 s (bands at 246 k-points) to 35 s (bands at 68 k-points) on 16 vCPUs (Intel Xeon), summing to 91 s.", "Together these used 77 vCPU-minutes."]}}